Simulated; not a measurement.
{"formula": "IrGe2", "space_group": "C2/m", "property": "Bader charges", "method": {"name": "r²SCAN, with Bader's analysis of the density", "program": "our DFT code", "known_error": "In our tests on over 100 crystals, our DFT code's and VASP's mean charges of an element differed by 0.01 e in the median, and by about 0.3 e at most, in perchlorates, where our DFT code's match a calculation with all the electrons."}, "notes": ["A Bader charge is not an oxidation state: in a salt it's usually smaller, and in an alloy it also counts how the atoms share the space.", "Our own script averages the atoms' charges, and gives any maximum of the density on a bond between two like atoms of a non-metal or metalloid to those atoms.", "Electrons between the atoms, as in an electride, count as an atom's unless the density has a maximum there.", "The values leave out spin–orbit coupling."], "structure": {"cell": {"a": 8.584, "b": 3.571, "c": 7.456, "beta": 120.45}, "sites": [["Ir", "4i", 0.1552, 0, 0.2022], ["Ge", "4i", 0.1569, 0, 0.5479], ["Ge", "4i", 0.4062, 0, 0.1104]], "relaxed_in": "r²SCAN", "starting_structure": "a calculated one from the Alexandria database"}, "values": {"mean_charges_e": {"Ir": -0.89, "Ge": 0.44}, "mean_basin_volumes_Å3": {"Ir": 19.4, "Ge": 14.9}}, "ground_state": {"method": "r²SCAN", "program": "our DFT code", "energy_above_hull_meV_per_atom": 39, "magnetic_order": "none"}, "run_times": {"this_property": ["Our DFT code, r²SCAN single point with Bader charges (6 atoms, 882 k-points): 25 s on 4 vCPUs (AMD EPYC)."]}}